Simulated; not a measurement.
{"material": "amorphous SiO₂/largely crystalline HfO₂ with an oxide layer of 75% Dy and 25% Sc", "family": "dipole layers between amorphous silica and largely crystalline hafnia", "design": {"dopant": "Sc", "codopant": "Dy", "share": 75}, "added_cations_1e14_per_cm2": {"Dy": 5.44, "Sc": 1.81}, "method": "Learned potentials made this structure. NEP89 quenched the two films, and PET-MAD relaxed them, and then, with every mass set to 25 u, melted the middle of the stack at 5000 K, held it at 3200 K for 4.5 ps, cooled it to 1400 K in 9 ps and then to 100 K, and relaxed it. r²SCAN in our DFT code at 500 eV (PAW, Γ point, dipole correction) then relaxed it for up to 12 steps, towards 0.12 eV/Å. Atoms tagged 0 stayed where the potentials put them, and those tagged 2 moved as one body. The undoped stacks' and crystalline oxides' values were calculated beforehand in our DFT code, with the same PAW files. A threshold shift is the vacuum step of a blank, which is the same stack with a layer of HfO₂, less this stack's. The learned potential is poor for open 4f shells, so it melted Y in place of Dy, and only the DFT relaxation tells the two apart. There Dy is trivalent, with its 4f electrons held in the core, so their levels are left out of the gap.", "check_against_measurements": "This method missed its check: for six elements, differences between mean shifts were 0.32 V off, where 0.25 was allowed and predicting no change gives 0.44. That supports a large change's direction, and not its size. The other quantities are unchecked. Measured with Dy alone, in other stacks: about −0.25 V from a 1 nm cap, of which an unknown share reached the interface (Van Elshocht et al., Journal of Vacuum Science and Technology B 27, 209, 2009). Measured with Sc alone, in other stacks: −0.05 V for a whole film of its oxide, with fixed charge taken out (Adachi et al., ECS Transactions 11(4), 157, 2007).", "limits": "There is no silicon channel, gate metal or fixed charge, and the layer was put at the interface by hand. The potentials have no explicit long-range electrostatics. PET-MAD's energies favour large dipoles more than r²SCAN's do, so it probably exaggerates differences between layers. The slab's free faces can set its gap. The melt's height is fixed by an assumed volume for each oxide, which the added thickness mostly repeats.", "note": "This is one small glass. Its step scatters from glass to glass by 0.6 to 1.2 V, depending on the layer, so only the mean of many is a prediction. A state's shares are as our DFT code divides it among the atoms, and another division would give other shares.", "caution": "Some of these results are doubtful; see the notes after them.", "zero_of_the_shifts": "The blank only adds HfO₂ to HfO₂, which should shift nothing, yet its vacuum step lies 0.26 ± 0.05 V from that of the stack with no layer, for an unknown cause. So the zero of these shifts is unsure by about that much, and those from the blank were mostly more negative than the measured ones.", "threshold_shift_of_all_cells_V": {"mean": -0.432, "standard_error": 0.078, "cells": 127, "mean_from_the_stack_with_no_layer": -0.169}, "r2SCAN": {"vacuum_step_hafnia_less_silica_eV": 1.177, "slab_gap_eV": 2.997, "highest_filled_state_shares": {"O": 0.96, "Si": 0.0, "Hf": 0.04, "Dy": 0.0, "Sc": 0.0}, "lowest_empty_state_shares": {"O": 0.67, "Si": 0.23, "Hf": 0.0, "Dy": 0.09, "Sc": 0.0}, "threshold_shift_V": -3.083, "largest_force_left_eV_per_angstrom": 0.103, "dopants": {"Dy": {"effective_coordination_number": 4.91, "oxygen_bond_angstrom": 2.221, "share_of_its_oxygens_on_Si": 0.36, "share_of_its_oxygens_on_Hf": 0.6}, "Sc": {"effective_coordination_number": 5.1, "oxygen_bond_angstrom": 2.076, "share_of_its_oxygens_on_Si": 0.36, "share_of_its_oxygens_on_Hf": 0.55}}, "Si_O_Si_bridges": 43, "oxygens_on_one_Si": 10, "O_O_bonds": 0}, "structure_from_the_learned_potentials": {"cell_angstrom": [10.5, 10.5, 29.0], "elements": "O O O O O Si O Si O O O O Si O Si O Si O Si O O O O Si O Si Si Si O Si O O O Si O Si Si O Si Si O O Si O O Si O Si O O O O O O O Si Si O O O O Si O O O O O O Si O O Si O Hf O O O O Hf Hf O O Hf O O Hf O O Hf O Hf O O O O O Hf O Hf O O O O O O O Hf O O O Hf Hf Hf O O Hf O Hf Hf O O O Hf Hf Hf O O O O O O Hf Hf Hf O O Hf O O O O O O Hf Dy O O O O O Dy Sc O Dy Dy O O O O O Dy Dy Sc O", "tags": "00010111010101100110000000010110111000000010110111001100010111111011110112222121121122112121222212112222122121122112121222111122211211121111121211111111111111111111", "positions_angstrom": [[1.98, 3.914, 7.938], [7.871, 2.614, 8.055], [5.545, 5.747, 6.559], [4.495, 7.74, 10.067], [4.013, 0.08, 5.979], [1.42, 1.454, 11.955], [2.089, 5.214, 12.597], [2.094, 5.543, 11.049], [9.98, 6.447, 5.178], [0.169, 0.404, 12.191], [4.756, 4.007, 8.327], [5.485, 0.561, 12.043], [0.583, 4.335, 8.667], [6.534, 9.194, 10.473], [3.308, 8.218, 11.11], [0.914, 9.46, 8.917], [7.845, 2.907, 6.44], [0.858, 2.811, 12.605], [2.051, 0.07, 9.516], [8.814, 4.104, 5.919], [8.344, 1.584, 5.605], [6.611, 7.559, 8.236], [1.002, 4.284, 5.524], [5.262, 9.753, 6.595], [1.362, 9.98, 6.403], [8.335, 0.04, 6.127], [10.143, 5.045, 6.018], [9.139, 0.947, 11.853], [5.351, 8.254, 5.972], [2.434, 5.288, 14.219], [8.085, 10.322, 12.223], [2.798, 0.661, 8.231], [9.723, 7.473, 12.1], [6.557, 9.821, 12.014], [2.964, 1.324, 12.533], [9.176, 7.733, 5.816], [5.084, 4.227, 6.758], [10.095, 8.07, 7.113], [2.203, 3.553, 6.349], [0.196, 9.522, 7.468], [6.27, 3.27, 6.19], [4.989, 9.603, 8.182], [4.507, 1.853, 12.05], [9.394, 0.018, 7.382], [8.946, 1.248, 10.254], [4.645, 4.03, 9.919], [2.123, 1.965, 6.044], [10.006, 3.182, 13.506], [8.838, 2.26, 12.764], [5.886, 4.884, 10.447], [6.756, 10.362, 6.466], [8.835, 9.25, 5.198], [2.051, 7.164, 10.753], [3.525, 8.28, 12.669], [10.26, 2.956, 8.84], [2.582, 0.539, 6.632], [6.294, 7.138, 6.689], [2.882, 9.682, 10.538], [7.734, 7.048, 6.008], [3.971, 5.796, 14.386], [8.195, 3.684, 10.435], [7.459, 5.096, 10.793], [8.25, 6.215, 9.98], [9.944, 2.607, 15.02], [1.558, 1.374, 10.33], [10.331, 5.324, 7.62], [4.538, 2.533, 10.565], [0.753, 5.158, 10.092], [8.776, 2.615, 9.402], [4.803, 2.972, 13.17], [3.7, 4.014, 5.941], [5.677, 8.523, 9.252], [7.063, 3.973, 15.626], [1.88, 7.296, 22.295], [5.378, 0.613, 23.822], [0.13, 0.926, 21.996], [5.377, 3.42, 23.76], [1.59, 6.587, 14.771], [8.881, 2.046, 22.29], [5.346, 0.335, 17.02], [8.933, 1.915, 20.241], [1.878, 0.613, 23.818], [3.216, 2.969, 19.126], [8.934, 7.42, 20.174], [5.381, 8.673, 23.768], [5.381, 7.297, 22.299], [7.337, 10.315, 16.03], [1.136, 10.027, 18.94], [3.631, 9.962, 23.394], [1.735, 4.114, 18.073], [0.132, 9.964, 23.392], [3.676, 1.764, 17.548], [3.629, 0.928, 22.002], [8.88, 5.861, 23.82], [5.375, 5.86, 23.822], [7.134, 8.705, 21.817], [5.044, 7.889, 17.967], [0.13, 6.18, 22.0], [2.164, 10.398, 17.149], [3.292, 0.06, 15.413], [1.878, 5.86, 23.816], [3.629, 6.18, 22.0], [1.876, 3.42, 23.755], [7.129, 6.181, 22.007], [6.022, 9.714, 18.688], [3.623, 3.45, 21.805], [0.127, 4.709, 23.384], [5.56, 1.63, 15.474], [0.129, 8.7, 21.814], [9.184, 2.633, 17.811], [10.469, 1.249, 19.076], [3.626, 4.71, 23.386], [5.378, 2.046, 22.293], [9.919, 5.378, 16.435], [5.343, 3.013, 19.811], [7.131, 9.963, 23.398], [9.145, 9.927, 19.259], [1.878, 2.045, 22.286], [7.522, 8.76, 19.529], [1.883, 8.671, 23.764], [8.878, 3.422, 23.759], [0.125, 3.451, 21.802], [0.159, 8.427, 19.7], [7.139, 8.57, 15.167], [0.194, 7.267, 16.053], [3.615, 4.968, 19.484], [7.128, 3.454, 21.807], [7.13, 0.931, 22.008], [8.881, 8.672, 23.772], [1.806, 7.272, 20.179], [0.913, 1.519, 17.264], [7.128, 4.711, 23.391], [7.398, 2.705, 19.302], [2.128, 6.066, 18.61], [9.155, 7.934, 15.037], [8.884, 0.614, 23.819], [5.624, 5.246, 19.613], [1.709, 2.023, 20.017], [5.603, 7.262, 20.0], [7.481, 4.642, 19.022], [6.671, 1.655, 17.848], [3.638, 8.704, 21.812], [7.074, 6.514, 14.896], [8.881, 7.299, 22.3], [5.942, 4.836, 14.022], [0.395, 7.218, 18.069], [9.839, 4.752, 13.455], [6.41, 8.848, 13.294], [3.306, 4.825, 10.324], [1.391, 8.911, 16.053], [3.597, 2.142, 15.0], [8.836, 6.417, 13.446], [7.32, 7.742, 17.721], [7.825, 1.982, 15.935], [7.694, 5.588, 16.952], [7.382, 5.383, 12.389], [2.113, 3.927, 15.041], [3.229, 7.035, 17.372], [5.263, 8.588, 16.017], [3.783, 9.572, 17.898], [3.317, 8.237, 14.856], [10.018, 7.302, 10.171], [0.296, 3.51, 16.665], [5.528, 5.811, 17.768]]}, "structure_after_r2SCAN": {"cell_angstrom": [10.5, 10.5, 29.0], "elements": "O O O O O Si O Si O O O O Si O Si O Si O Si O O O O Si O Si Si Si O Si O O O Si O Si Si O Si Si O O Si O O Si O Si O O O O O O O Si Si O O O O Si O O O O O O Si O O Si O Hf O O O O Hf Hf O O Hf O O Hf O O Hf O Hf O O O O O Hf O Hf O O O O O O O Hf O O O Hf Hf Hf O O Hf O Hf Hf O O O Hf Hf Hf O O O O O O Hf Hf Hf O O Hf O O O O O O Hf Dy O O O O O Dy Sc O Dy Dy O O O O O Dy Dy Sc O", "tags": "00010111010101100110000000010110111000000010110111001100010111111011110112222121121122112121222212112222122121122112121222111122211211121111121211111111111111111111", "positions_angstrom": [[1.98, 3.914, 7.938], [7.871, 2.614, 8.055], [5.545, 5.747, 6.559], [4.511, 7.693, 9.984], [4.013, 0.08, 5.979], [1.498, 1.442, 11.909], [2.172, 5.203, 12.536], [2.145, 5.522, 11.002], [9.98, 6.447, 5.178], [0.252, 0.39, 12.17], [4.756, 4.007, 8.327], [5.562, 0.535, 12.016], [0.583, 4.335, 8.667], [6.554, 9.183, 10.447], [3.347, 8.175, 11.038], [0.914, 9.46, 8.917], [7.845, 2.907, 6.44], [0.942, 2.839, 12.445], [2.068, 0.047, 9.508], [8.814, 4.104, 5.919], [8.344, 1.584, 5.605], [6.611, 7.559, 8.236], [1.002, 4.284, 5.524], [5.262, 9.753, 6.595], [1.362, 9.98, 6.403], [8.335, 0.04, 6.127], [10.143, 5.045, 6.018], [9.216, 0.907, 11.812], [5.351, 8.254, 5.972], [2.616, 5.307, 14.12], [8.157, 10.291, 12.167], [2.798, 0.661, 8.231], [9.777, 7.524, 11.93], [6.623, 9.782, 12.008], [3.042, 1.304, 12.454], [9.176, 7.733, 5.816], [5.084, 4.227, 6.758], [10.095, 8.07, 7.113], [2.203, 3.553, 6.349], [0.196, 9.522, 7.468], [6.27, 3.27, 6.19], [4.989, 9.603, 8.182], [4.59, 1.827, 11.993], [9.394, 0.018, 7.382], [9.014, 1.194, 10.202], [4.697, 4.008, 9.915], [2.123, 1.965, 6.044], [10.101, 3.213, 13.341], [8.916, 2.244, 12.679], [5.932, 4.899, 10.384], [6.756, 10.362, 6.466], [8.835, 9.25, 5.198], [2.091, 7.132, 10.664], [3.62, 8.226, 12.573], [10.26, 2.956, 8.84], [2.582, 0.539, 6.632], [6.294, 7.138, 6.689], [2.922, 9.648, 10.487], [7.734, 7.048, 6.008], [4.162, 5.754, 14.257], [8.178, 3.618, 10.438], [7.518, 5.09, 10.699], [8.354, 6.117, 9.806], [10.133, 2.647, 14.845], [1.592, 1.363, 10.285], [10.331, 5.324, 7.62], [4.628, 2.49, 10.498], [0.783, 5.141, 10.079], [8.785, 2.58, 9.399], [4.886, 2.984, 13.064], [3.7, 4.014, 5.941], [5.692, 8.522, 9.243], [7.324, 3.995, 15.46], [2.144, 7.234, 21.99], [5.641, 0.551, 23.518], [0.393, 0.864, 21.691], [5.64, 3.358, 23.456], [1.812, 6.642, 14.612], [9.144, 1.984, 21.985], [5.571, 0.374, 16.802], [9.167, 1.881, 19.958], [2.141, 0.551, 23.513], [3.467, 3.033, 18.94], [9.174, 7.399, 19.855], [5.645, 8.611, 23.464], [5.644, 7.235, 21.994], [7.48, 10.389, 15.785], [1.359, 10.05, 18.718], [3.894, 9.9, 23.089], [1.926, 4.128, 17.878], [0.395, 9.902, 23.087], [3.875, 1.826, 17.344], [3.893, 0.865, 21.698], [9.144, 5.798, 23.515], [5.639, 5.797, 23.517], [7.397, 8.643, 21.512], [5.232, 7.937, 17.765], [0.393, 6.117, 21.695], [2.388, 10.437, 16.967], [3.584, 0.089, 15.268], [2.142, 5.798, 23.511], [3.893, 6.118, 21.695], [2.14, 3.358, 23.45], [7.393, 6.119, 21.702], [6.278, 9.716, 18.438], [3.887, 3.388, 21.5], [0.391, 4.647, 23.08], [5.768, 1.769, 15.332], [0.393, 8.638, 21.509], [9.392, 2.729, 17.59], [10.727, 1.271, 18.844], [3.889, 4.648, 23.081], [5.642, 1.983, 21.988], [10.157, 5.443, 16.13], [5.586, 3.091, 19.504], [7.394, 9.901, 23.093], [9.379, 9.922, 19.002], [2.142, 1.983, 21.982], [7.773, 8.766, 19.286], [2.146, 8.609, 23.459], [9.142, 3.359, 23.454], [0.388, 3.389, 21.497], [0.397, 8.425, 19.433], [7.371, 8.545, 15.158], [0.402, 7.35, 15.811], [3.849, 5.038, 19.185], [7.391, 3.392, 21.502], [7.393, 0.869, 21.704], [9.145, 8.61, 23.467], [2.056, 7.261, 19.877], [1.116, 1.548, 17.019], [7.391, 4.648, 23.086], [7.67, 2.765, 19.062], [2.342, 6.083, 18.309], [9.363, 8.011, 14.802], [9.148, 0.552, 23.515], [5.861, 5.272, 19.319], [1.97, 2.013, 19.753], [5.888, 7.275, 19.722], [7.73, 4.707, 18.795], [6.914, 1.663, 17.665], [3.902, 8.641, 21.508], [7.288, 6.504, 14.726], [9.144, 7.237, 21.995], [6.118, 4.818, 13.921], [0.616, 7.238, 17.798], [9.902, 4.768, 13.211], [6.503, 8.789, 13.252], [3.341, 4.777, 10.291], [1.609, 8.985, 15.833], [3.771, 2.2, 14.952], [8.935, 6.453, 13.318], [7.589, 7.819, 17.334], [8.06, 2.015, 15.769], [7.978, 5.6, 16.755], [7.46, 5.46, 12.263], [2.251, 3.966, 14.944], [3.448, 7.081, 17.076], [5.453, 8.634, 15.861], [3.992, 9.616, 17.744], [3.537, 8.262, 14.765], [10.099, 7.262, 10.032], [0.515, 3.566, 16.458], [5.779, 5.868, 17.494]]}, "notes_on_the_results": {"known_limit": "Where our DFT code holds a lanthanide's 4f shell in the core, it uses pslibrary's PAW files with an added f projector. That projector was set by agreement with VASP, so a repeat in VASP isn't wholly independent. "}, "run_times": ["melt and quench of 2 cells with the learned potential PET-MAD, 64 runs (164 atoms): 2,870 to 5,125 s each on 4 vCPUs (AMD EPYC).", "r²SCAN relaxation in our DFT code, 128 runs (164 atoms): 122 to 1,159 s each on 16 vCPUs (AMD EPYC, Intel Xeon).", "HSE06 single point in our DFT code, 4 runs (164 atoms): 461 to 818 s each on 16 vCPUs (AMD EPYC, Intel Xeon)."]}